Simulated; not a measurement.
{"material": "amorphous Si₆₃La₂₀Al₁₇ oxynitride with 40% N", "family": "silicate, aluminate and oxynitride glasses", "design": {"Al": 17, "Mg": 0, "Sr": 0, "La": 20, "Y": 0, "Sc": 0, "Ta": 0, "Ti": 0, "nitrogen": 40}, "nominal_atomic_percent": {"Si": 25.07, "La": 7.96, "Al": 6.77, "O": 36.12, "N": 24.08}, "method": "A learned potential (a NEP fitted to r²SCAN) cooled 16 melts of about 402 atoms from 3950 K at 7 K/ps in LAMMPS. Anions were kept from pairing in the melts, and any percentage of N in the name is of the anions. The densities and neighbours are the potential's, at 300 K, over the 16 that stayed amorphous. The mean coordination counts the anions around a cation, which lie within 2.4 Å of Al, 3.2 Å of La and 2.1 Å of Si, or 0.1 Å more for nitrogen. The neighbours are counted in the same way. The rest are means over small cells, which the potential quenched faster. r²SCAN in the DFT code relaxed the atoms without spin, in a cell whose volume the potential had set, and HSE06 was run on the result. A gap lies between a cell's highest filled and lowest empty levels at Γ, so tail and defect states count. The formation energy is from the elements' crystals and O₂ and N₂ molecules, with no correction. The quench is many orders of magnitude faster than any real melt's, and the glass has no hydrogen or pores, so a deposited film may be denser or lighter. This composition may crystallise, unmix or lose nitrogen when it is really melted.", "check_against_measurements": {"summary": "This method's density was compared with 56 measurements on bulk silicate, aluminate and oxynitride glasses, of which 23 were new after the potential's last refit. It was 4% low on average and 11% low at worst, in the only glass with Ta, and a change between two glasses was off by 3.7% (root mean square). Only one glass had Ti, and every one with nitrogen also had Mg, Sr, Sc, Y or La. The number density is the same quantity over the known mean mass, so it has the same errors. No deposited film was compared, and nor was any gap, formation energy or coordination number.", "properties": {"density": {"bar": "met", "least_change_taken_as_resolved": "8%"}, "number density": {"bar": "met", "least_change_taken_as_resolved": "8%"}}}, "density_g_per_cm3": {"mean": 3.694, "standard_error": 0.011}, "atoms_per_nm3": {"mean": 76.5, "standard_error": 0.233}, "mean_coordination": {"mean": 4.685, "standard_error": 0.014}, "formation_energy_ev_per_atom": {"mean": -2.331, "standard_error": 0.016}, "r2scan_gap_ev": {"mean": 3.472, "standard_error": 0.133}, "hse06_gap_ev": {"mean": 4.497, "standard_error": 0.117}, "each_glass_density_g_per_cm3": [3.686, 3.711, 3.74, 3.743, 3.696, 3.718, 3.676, 3.746, 3.681, 3.602, 3.686, 3.723, 3.684, 3.725, 3.704, 3.591], "neighbours": {"Al": {"O": {"number": 2.562, "distance_angstrom": 1.813}, "N": {"number": 1.606, "distance_angstrom": 1.891}}, "La": {"O": {"number": 4.914, "distance_angstrom": 2.606}, "N": {"number": 2.365, "distance_angstrom": 2.717}}, "Si": {"O": {"number": 1.884, "distance_angstrom": 1.655}, "N": {"number": 2.117, "distance_angstrom": 1.728}}}, "small_cells": {"asked": 6, "relaxed": 6, "with_hse06": 6, "whose_relaxation_ended_early": 0, "with_crystalline_order": 0}, "run_times": ["a learned potential's quench at 7 K/ps in LAMMPS, 4 melts to a run, 4 runs (397 to 402 atoms): 4,284 to 4,327 s each on 4 vCPUs (AMD EPYC).", "a learned potential's quench of 6 small cells in LAMMPS (78 atoms): 190 s on 4 vCPUs (AMD EPYC).", "r²SCAN relaxation, 6 runs (78 to 80 atoms): 36 to 65 s each on 16 vCPUs (Intel Xeon).", "r²SCAN single point, 6 runs (78 to 80 atoms): 6 to 8 s each on 16 vCPUs (AMD EPYC).", "HSE06 single point, 6 runs (78 to 80 atoms): 12 to 32 s each on 16 vCPUs (AMD EPYC, Intel Xeon)."]}